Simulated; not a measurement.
{"formula": "MgCr3Am4O12", "space_group": "P-1", "property": "magnetic ground state among collinear orders", "method": {"name": "r²SCAN+U (U = 1 eV on Cr)", "program": "dft", "known_error": "On oxides and halides with a U in our tests, it told rightly whether a magnet has a net moment or is an antiferromagnet in 158 of 184, missed measured ordered moments by 0.3 μB on average, and gave an order to 10 of 11 that really have none."}, "notes": ["The moments are spins alone, and a site's is that within a sphere whose radius is about 0.4 of its atom's shortest bond.", "A label such as Cr1 counts that element's sites, in the structure's order.", "The values with spin–orbit coupling rest on a further run, with no atom moved and the spins started along c. All the others leave it out.", "The polarisation is averaged over about 0.1 eV.", "Nearly all the compounds of Am from which the hull is built are copies of like elements' compounds, so a missing competing phase is likelier than usual.", "A partly filled 5f shell has several states in r²SCAN, and a calculation can end in one that is up to 0.1 eV per atom above the lowest, with another gap and another ranking of the magnetic orders. In our tests against measurement, r²SCAN bound trivalent americium too weakly, by about 0.8 eV for each Am atom, and tetravalent by 0.4. So it can make americium divalent where it really isn't.", "The moments on americium are the spins alone, without the orbital moment. In trivalent americium, the usual kind, the orbital moment cancels the spin, so americium may really have no moment."], "caution": "Some of these results are doubtful; see the notes after them.", "values": {"magnetic_order": "ferrimagnetic", "kind_of_order_is_decided_in_this_method": true, "net_moment_μB_per_formula_unit": 26.0, "magnetisation_T": 1.33, "site_moments_μB": {"Cr1": 2.33, "Cr2": 2.31, "Cr3": -2.35, "Am1": 5.26, "Am2": 5.28, "O2": -0.06, "O3": -0.06, "O4": -0.06, "O5": -0.06}, "spin_polarisation_at_fermi_level_percent": 100, "whole_band_gap_of_the_insulating_spin_eV": 3.08, "with_spin_orbit": {"sizes_of_spin_moments_μB": {"Cr": 2.34, "Am": 5.08}, "net_spin_moment_μB_per_formula_unit": 25.38}, "without_it_on_the_same_k_points": {"sizes_of_spin_moments_μB": {"Cr": 2.33, "Am": 5.27}, "net_spin_moment_μB_per_formula_unit": 26.0}, "list_of_orders": [{"order": "the ground state's order (spins opposed in none of the Am2–Cr2 pairs at 3.19 Å, none of the Am1–Cr1 pairs at 3.21 Å, all of the Am2–Cr3 pairs at 3.22 Å, all of the Cr1–Cr3 pairs at 3.85 Å, all of the Cr2–Cr3 pairs at 3.86 Å and none of the Am1–Am2 pairs at 5.22 Å)", "energy_meV_per_magnetic_atom": -16.1}, {"order": "spins opposed in none of the Am2–Cr2 pairs at 3.19 Å, all of the Am1–Cr1 pairs at 3.21 Å, all of the Am2–Cr3 pairs at 3.22 Å, none of the Cr1–Cr3 pairs at 3.85 Å, all of the Cr2–Cr3 pairs at 3.86 Å and none of the Am1–Am2 pairs at 5.22 Å", "energy_meV_per_magnetic_atom": -8.0}, {"order": "spins opposed in all of the Am2–Cr2 pairs at 3.19 Å, all of the Am1–Cr1 pairs at 3.21 Å, none of the Am2–Cr3 pairs at 3.22 Å, all of the Cr1–Cr3 pairs at 3.85 Å, all of the Cr2–Cr3 pairs at 3.86 Å and none of the Am1–Am2 pairs at 5.22 Å", "energy_meV_per_magnetic_atom": -5.0}, {"order": "parallel spins", "energy_meV_per_magnetic_atom": 0}, {"order": "spins opposed in all of the Am2–Cr2 pairs at 3.19 Å, none of the Am1–Cr1 pairs at 3.21 Å, none of the Am2–Cr3 pairs at 3.22 Å, all of the Cr1–Cr3 pairs at 3.85 Å, all of the Cr2–Cr3 pairs at 3.86 Å and all of the Am1–Am2 pairs at 5.22 Å", "energy_meV_per_magnetic_atom": 0.0}, {"order": "Am opposed to Cr (spins opposed in all of the Am2–Cr2 pairs at 3.19 Å, all of the Am1–Cr1 pairs at 3.21 Å, all of the Am2–Cr3 pairs at 3.22 Å, none of the Cr1–Cr3 pairs at 3.85 Å, none of the Cr2–Cr3 pairs at 3.86 Å and none of the Am1–Am2 pairs at 5.22 Å)", "energy_meV_per_magnetic_atom": 8.8}]}, "structure": {"cell": {"a": 5.418, "b": 5.474, "c": 7.707, "alpha": 90.16, "beta": 89.98, "gamma": 90.04}, "sites": [["Mg", "1a", 0, 0, 0], ["Cr", "1b", 0, 0, 0.5], ["Cr", "1e", 0.5, 0.5, 0], ["Cr", "1h", 0.5, 0.5, 0.5], ["Am", "2i", 0.002, 0.4625, 0.7533], ["Am", "2i", 0.502, 0.966, 0.7531], ["O", "2i", 0.0745, 0.977, 0.2542], ["O", "2i", 0.1916, 0.6923, 0.5356], ["O", "2i", 0.1913, 0.6791, 0.9674], ["O", "2i", 0.3078, 0.1928, 0.5363], ["O", "2i", 0.3208, 0.1914, 0.9681], ["O", "2i", 0.4271, 0.4793, 0.2504]], "relaxed_in": "r²SCAN+U (U = 1 eV on Cr)", "starting_structure": "a guess, made by putting other elements into another crystal's structure, with its cell estimated from like compounds, by learned potentials and a fit to DFT's volumes"}, "ground_state": {"method": "r²SCAN+U", "program": "dft", "energy_above_hull_meV_per_atom": 25}, "notes_on_the_results": {"notes": ["By their coarse meshes of k-points, the list's energies can be several meV off.", "Spins are parallel out to 3.19 Å, and opposed in all of the Am2–Cr3 pairs at 3.21 Å and in none of the Am1–Cr2 pairs at 3.31 Å. The pairs that O bridges at over 140° are Cr–O–Cr at 3.85 Å (150 to 156°), all opposed; and Am–O–Am at 5.22 to 5.31 Å (156 to 158°), all parallel.", "This is the lowest state found from 56 collinear starts. The list's distances and energies, per Cr or Am atom, are from rougher runs with fewer k-points, on the structure relaxed from parallel spins. With the two compared states relaxed and with the full k-points, this state lies 17.2 meV per Cr or Am atom below parallel spins. The list leaves out further states, from −4.8 up.", "The electrons with a U may settle in several states, and this is the lowest that a search found in this cell.", "It is a half-metal, with its gap in the minority spin. r²SCAN puts the filled 5f levels of americium too high and the empty ones too low, which can close a gap, and then makes its magnetic order and spin polarisation unreliable.", "The crystal comes out as a metal with its U, which suits insulators: a U favours moments, and an order of charges or orbitals that would open a gap can be missed.", "Spin–orbit coupling takes the ground state's density of states at the Fermi level from 0.30 to 0.50 per eV per atom. So large a change may come from a sharp peak, and is then unreliable."]}}